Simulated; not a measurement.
{"formula": "C13H16N2O3Pd", "space_group": "P-1", "property": "Bader charges", "method": {"name": "r²SCAN+rVV10, with Bader's analysis of the density", "program": "our DFT code", "known_error": "In our tests on over 100 crystals, our DFT code's and VASP's mean charges of an element differed by 0.01 e in the median, and by about 0.3 e at most, in perchlorates, where our DFT code's match a calculation with all the electrons."}, "notes": ["Sites are numbered by element in the order of the structure's list, and are given only where an element's atoms differ by 0.05 e or more.", "A Bader charge is not an oxidation state: in a salt it's usually smaller, and in an alloy it also counts how the atoms share the space.", "Our own script averages the atoms' charges, and gives any maximum of the density on a bond between two like atoms of a non-metal or metalloid to those atoms.", "The remaining notes are on the crystal's structure and ground state.", "In a crystal of molecules, the gap in r²SCAN+rVV10 was typically 35 to 45% narrower than by G₀W₀ in our tests."], "values": {"mean_charges_e": {"N": -1.36, "H": 0.09, "Pd": 0.75, "C": 0.32, "O": -1.21}, "charges_of_unlike_sites_e": {"H1": 0.05, "H2": 0.11, "H3": 0.05, "H4": 0.11, "H5": 0.06, "H6": 0.06, "H7": 0.12, "H8": 0.04, "H9": 0.04, "H10": 0.52, "H11": 0.04, "H12": 0.03, "H13": 0.06, "H14": 0.03, "H15": 0.03, "H16": 0.07, "C1": 0.06, "C2": -0.01, "C3": 0.98, "C4": 1.49, "C5": -0.05, "C6": 1.7, "C7": -0.04, "C8": 0.34, "C9": -0.1, "C10": -0.04, "C11": -0.03, "C12": -0.04, "C13": -0.06, "O1": -1.17, "O2": -1.29, "O3": -1.17}, "mean_basin_volumes_Å3": {"N": 16.0, "H": 5.9, "Pd": 18.9, "C": 9.3, "O": 15.7}}, "structure": {"cell": {"a": 7.549, "b": 8.773, "c": 10.55, "alpha": 85.49, "beta": 107.75, "gamma": 109.1}, "sites": [["N", "2i", 0.2003, 0.0539, 0.1725], ["N", "2i", 0.2358, 0.4634, 0.4683], ["H", "2i", 0.0451, 0.618, 0.8542], ["H", "2i", 0.0711, 0.2699, 0.9816], ["H", "2i", -0.0049, 0.3062, 0.5921], ["H", "2i", 0.1126, 0.2837, 0.8235], ["H", "2i", 0.0828, 0.141, 0.5898], ["H", "2i", 0.1322, 0.8495, 0.5327], ["H", "2i", 0.0984, 0.6787, 0.1616], ["H", "2i", 0.2123, 0.5499, 0.988], ["H", "2i", 0.2075, 0.9856, 0.7737], ["H", "2i", 0.2378, 0.5109, 0.5551], ["H", "2i", 0.2592, 0.7564, 0.9608], ["H", "2i", 0.3466, 0.1092, 0.9189], ["H", "2i", 0.3799, 0.7636, 0.5211], ["H", "2i", 0.44, -0.0256, 0.8642], ["H", "2i", 0.4491, 0.0215, 0.6076], ["H", "2i", 0.4753, 0.3818, 0.869], ["Pd", "2i", 0.3115, 0.2986, 0.2327], ["C", "2i", 0.0005, 0.7513, 0.1257], ["C", "2i", 0.0114, 0.2229, 0.5286], ["C", "2i", 0.1116, 0.9193, 0.1518], ["C", "2i", 0.129, 0.3102, 0.4387], ["C", "2i", 0.1984, 0.6386, 0.9102], ["C", "2i", 0.3159, 0.6327, 0.8185], ["C", "2i", 0.3555, 0.058, 0.8308], ["C", "2i", 0.3448, 0.5715, 0.3932], ["C", "2i", 0.3903, 0.526, 0.2857], ["C", "2i", 0.4099, 0.7339, 0.4336], ["C", "2i", 0.4527, 0.1875, 0.7493], ["C", "2i", 0.4918, 0.1472, 0.6374], ["C", "2i", 0.4916, 0.6495, 0.2167], ["O", "2i", 0.1208, 0.2327, 0.3405], ["O", "2i", 0.2329, 0.6032, 0.6978], ["O", "2i", 0.5003, 0.6614, 0.8775]], "relaxed_in": "r²SCAN+rVV10", "starting_structure": "a measured one from the Crystallography Open Database"}, "ground_state": {"method": "r²SCAN+rVV10", "program": "our DFT code", "energy_above_hull_meV_per_atom": 173, "magnetic_order": "none"}, "notes_on_the_results": {"notes": ["The remaining notes are on the crystal's structure and ground state.", "Its volume ends 9% smaller and its cell's b ends 7% shorter than in the measured structure from which it began. The calculation leaves out thermal and zero-point expansion."]}, "run_times": {"this_property": ["Our DFT code, r²SCAN+rVV10 single point with Bader charges (70 atoms, 75 k-points): 75 s on 16 vCPUs (Intel Xeon)."]}}